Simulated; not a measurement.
{"material": "Al0.67Sc0.33N with Ca on 2.08% of the cation sites and Ti on 2.08% of the cation sites, stress-free", "series": ["Al0.67Sc0.33N with 1 X on cation sites and 1 Ti on cation sites, in a cell of 48 formula units, stress-free: the element X changes", "Al0.67Sc0.33N with 1 Ca on cation sites and 1 X on cation sites, in a cell of 48 formula units, stress-free: the element X changes", "Al0.67Sc0.33N with n Ca on cation sites and n Ti on cation sites, in a cell of 48 formula units, stress-free: the number n changes"], "method": "Plane-wave PAW DFT in our DFT code, with static nuclei, in a neutral periodic cell of 48 formula units, Al30Sc16TiCaN48. Structures were searched with the learned potential PET-MAD, which also proposed the steps, and relaxed on r²SCAN+rVV10's forces at the k-point (¼, ¼, ¼). Values in r²SCAN, PBEsol and LDA are each relaxed again in that functional, on its own lattice, and HSE06's are single points on the r²SCAN+rVV10 structures. Energies, gaps and charges are taken on four k-points that include Γ, after a search for lower electronic states, which also tries spin in the main method, and in the others if the gap is narrow. A gap is between the last filled and the first empty level there, a defect's included. The smooth cutoff is centred at 570 eV, or 510 eV in HSE06. The cell's size and c/a are free, and it keeps its hexagonal or cubic shape. The cations are in one fixed quasi-random arrangement. Coordinations are Hoppe's effective ones, with their weighted bond lengths. The layered structure is the wurtzite's own cell, relaxed with each column's mean buckling held at zero, so it needn't be a minimum. Rock salt and zinc blende have a quasi-random arrangement of their own. Two cells' levels are lined up by the mean electrostatic potential at their N atoms. There is no vibrational, surface or interface energy.", "known_errors": ["The checks against measurements give mean differences, for r²SCAN+rVV10 unless another method is named. Our marks were set beforehand. A value's is in brackets, and changes between compositions or stresses have to be within 50% of their size, with 80% going the right way.", "The lattice constant a, against AlScN and GaScN films: 0.8% off on 13 values (mark 1%); the changes are 31% off; 9 of 9 go the right way. This met our marks.", "The ratio c/a, against AlScN, AlBN, GaScN and ZnMgO films: 0.9% off on 20 values (mark 1.5%); the changes are 33% off; 12 of 12 go the right way. This met our marks.", "The HSE06 gap, against AlScN, AlBN, AlYN and ZnMgO films: 12% off on 13 values (mark 10%); the changes are 39% off; 7 of 8 go the right way. This missed our marks.", "The dopant's share past which rock salt is lower than wurtzite, against where it first appears in films: 33% off on 4 values (mark 25%). This missed our marks. It's 49% against 35 to 40% in AlScN, 37% against 58% in ZnMgO, and 19% against 30% in AlCrN.", "Other dopants weren't checked, nor the effects of vacancies or strain.", "VASP's r²SCAN+rVV10 differs by 1% on 7 energies (of 339 meV per formula unit on average).", "In undoped crystals, on 33 energies (of 350 meV per formula unit on average), the differences from the RPA are 3% for r²SCAN+rVV10, 5% for r²SCAN, 9% for PBEsol, 6% for LDA and 4% for HSE06.", "A doped cell's stress-free phases are searched twice, the second time harder. So a lower form may remain.", "Another quasi-random arrangement of the dopants changed 36 energies between phases by 5% on average, and 27 meV per formula unit at most."], "energy_over_the_wurtzite_phase_meV_per_formula_unit": {"layered hexagonal (held flat)": {"r²SCAN+rVV10": 66.1, "r²SCAN": 76.7, "PBEsol": 33.4, "LDA": 23.4, "HSE06": 65.3, "methods_agree_on_the_sign": "yes"}, "rock salt": {"r²SCAN+rVV10": 102.8, "r²SCAN": 148.4, "PBEsol": 30.7, "LDA": 7.2, "HSE06": 112.9, "methods_agree_on_the_sign": "yes"}, "zinc blende": {"r²SCAN+rVV10": 118.7, "r²SCAN": 116.7, "PBEsol": 114.3, "LDA": 119.7, "HSE06": 121.3, "methods_agree_on_the_sign": "yes"}}, "lowest_of_these": {"r²SCAN+rVV10": "wurtzite", "r²SCAN": "wurtzite", "PBEsol": "wurtzite", "LDA": "wurtzite", "HSE06": "wurtzite"}, "changes": {"from": "AlN with Sc on 33.3% of the cation sites, stress-free", "the layered hexagonal (held flat) phase's energy over the wurtzite phase's, in meV per formula unit": {"r²SCAN+rVV10": -9.5, "r²SCAN": -9.6, "PBEsol": -7.3, "LDA": -7.6, "HSE06": -8.8, "methods_agree_on_the_sign": "yes"}, "the rock salt phase's energy over the wurtzite phase's, in meV per formula unit": {"r²SCAN+rVV10": 0.9, "r²SCAN": 1.0, "PBEsol": 4.3, "LDA": 3.9, "HSE06": 3.9, "methods_agree_on_the_sign": "too close to tell"}, "the zinc blende phase's energy over the wurtzite phase's, in meV per formula unit": {"r²SCAN+rVV10": 15.1, "r²SCAN": 14.6, "PBEsol": 15.4, "LDA": 16.5, "HSE06": 14.4, "methods_agree_on_the_sign": "yes"}, "the wurtzite phase's gap, in eV": {"r²SCAN+rVV10": -0.4, "r²SCAN": -0.44, "PBEsol": -0.25, "LDA": -0.23, "HSE06": -0.3, "methods_agree_on_the_sign": "yes"}, "the wurtzite phase's last filled and first empty levels, in eV": {"HSE06": [0.09, -0.2]}}, "phases": {"wurtzite": {"search": "PET-MAD relaxed 51 starts, of which 51 kept this phase, and r²SCAN+rVV10 refined 2.", "r²SCAN+rVV10": {"a_A": 3.283, "c_A": 4.992, "c_over_a": 1.521, "mean_u": 0.3971, "least_and_most_buckling_of_a_column_A": [0.33, 0.62], "volume_per_cation_site_A3": 23.3, "by_element": {"Al": {"coordination": 4.0, "bond_A": 1.909, "bader_charge_e": 2.49}, "Sc": {"coordination": 4.0, "bond_A": 2.076, "bader_charge_e": 1.88}, "Ca": {"coordination": 3.9, "bond_A": 2.249, "bader_charge_e": 1.42}, "Ti": {"coordination": 4.0, "bond_A": 1.947, "bader_charge_e": 2.04}, "N": {"coordination": 3.8, "bond_A": 1.951, "bader_charge_e": -2.26}}}, "r²SCAN": {"a_A": 3.285, "c_A": 5.013}, "PBEsol": {"a_A": 3.29, "c_A": 4.967}, "LDA": {"a_A": 3.268, "c_A": 4.907}, "gap_eV": {"r²SCAN+rVV10": 3.3, "r²SCAN": 3.31, "PBEsol": 2.94, "LDA": 2.91, "HSE06": 4.28}}, "layered hexagonal (held flat)": {"r²SCAN+rVV10": {"a_A": 3.449, "c_A": 4.294, "c_over_a": 1.245, "mean_u": 0.5, "least_and_most_buckling_of_a_column_A": [0.0, 0.0], "volume_per_cation_site_A3": 22.11, "by_element": {"Al": {"coordination": 4.6, "bond_A": 1.979, "bader_charge_e": 2.51}, "Sc": {"coordination": 4.9, "bond_A": 2.114, "bader_charge_e": 1.88}, "Ca": {"coordination": 4.9, "bond_A": 2.255, "bader_charge_e": 1.38}, "Ti": {"coordination": 4.8, "bond_A": 2.0, "bader_charge_e": 2.07}, "N": {"coordination": 4.5, "bond_A": 2.021, "bader_charge_e": -2.27}}}, "r²SCAN": {"a_A": 3.454, "c_A": 4.299}, "PBEsol": {"a_A": 3.453, "c_A": 4.281}, "LDA": {"a_A": 3.426, "c_A": 4.24}, "gap_eV": {"r²SCAN+rVV10": 1.81, "r²SCAN": 1.82, "PBEsol": 1.42, "LDA": 1.36, "HSE06": 2.65}, "last_filled_and_first_empty_levels'_shifts_from_the_wurtzite_phase_eV": {"HSE06": [1.23, -0.4]}}, "rock salt": {"search": "PET-MAD relaxed 51 starts, of which 51 kept this phase, and r²SCAN+rVV10 refined 2.", "r²SCAN+rVV10": {"a_A": 4.235, "volume_per_cation_site_A3": 18.99, "by_element": {"Al": {"coordination": 5.8, "bond_A": 2.074, "bader_charge_e": 2.52}, "Sc": {"coordination": 5.9, "bond_A": 2.167, "bader_charge_e": 1.89}, "Ca": {"coordination": 5.9, "bond_A": 2.241, "bader_charge_e": 1.36}, "Ti": {"coordination": 5.9, "bond_A": 2.072, "bader_charge_e": 2.12}, "N": {"coordination": 5.8, "bond_A": 2.103, "bader_charge_e": -2.28}}}, "r²SCAN": {"a_A": 4.242}, "PBEsol": {"a_A": 4.233}, "LDA": {"a_A": 4.197}, "gap_eV": {"r²SCAN+rVV10": 1.26, "r²SCAN": 1.29, "PBEsol": 0.85, "LDA": 0.78, "HSE06": 2.09}, "last_filled_and_first_empty_levels'_shifts_from_the_wurtzite_phase_eV": {"HSE06": [1.22, -0.97]}}, "zinc blende": {"search": "PET-MAD relaxed 51 starts, of which 51 kept this phase, and r²SCAN+rVV10 refined 2.", "r²SCAN+rVV10": {"a_A": 4.553, "volume_per_cation_site_A3": 23.6, "by_element": {"Al": {"coordination": 4.0, "bond_A": 1.913, "bader_charge_e": 2.48}, "Sc": {"coordination": 4.0, "bond_A": 2.074, "bader_charge_e": 1.86}, "Ca": {"coordination": 4.0, "bond_A": 2.243, "bader_charge_e": 1.41}, "Ti": {"coordination": 4.0, "bond_A": 1.93, "bader_charge_e": 2.02}, "N": {"coordination": 3.8, "bond_A": 1.955, "bader_charge_e": -2.24}}}, "r²SCAN": {"a_A": 4.56}, "PBEsol": {"a_A": 4.554}, "LDA": {"a_A": 4.516}, "gap_eV": {"r²SCAN+rVV10": 2.66, "r²SCAN": 2.68, "PBEsol": 2.27, "LDA": 2.26, "HSE06": 3.45}, "last_filled_and_first_empty_levels'_shifts_from_the_wurtzite_phase_eV": {"HSE06": [0.33, -0.5]}}}, "r²SCAN+rVV10_structure_of_the_wurtzite_phase": {"cell_A": [[9.85, 0.0, 0.0], [0.0, 11.373, 0.0], [0.0, 0.0, 9.985]], "fractional_positions": {"Al": "0.9987 0.0109 0.0034; 0.1673 0.2426 0.0015; 0.9972 0.1601 0.2513; 0.9937 0.0059 0.5024; 0.1532 0.2532 0.5033; 0.9972 0.1662 0.7542; 0.1681 0.4089 0.7575; 0.1605 0.9274 0.2544; 0.9944 0.4950 0.5175; 0.9956 0.6704 0.7445; 0.1611 0.9253 0.7525; 0.3342 0.1701 0.2633; 0.5067 0.4104 0.2581; 0.5107 0.2499 0.4998; 0.3399 0.4954 0.0090; 0.5016 0.7477 0.9988; 0.5093 0.9211 0.2594; 0.5135 0.7512 0.5053; 0.5041 0.9128 0.7459; 0.8318 0.2432 0.0001; 0.6673 0.1622 0.2586; 0.6732 0.9979 0.5042; 0.8328 0.2442 0.5049; 0.6714 0.1606 0.7492; 0.6583 0.4984 0.9992; 0.8322 0.9239 0.2570; 0.6748 0.5044 0.5039; 0.8294 0.7520 0.5155; 0.6696 0.6719 0.7555; 0.8384 0.9248 0.7482", "Sc": "0.1613 0.4046 0.2387; 0.9971 0.4912 0.9779; 0.1653 0.7586 0.9882; 0.1612 0.7565 0.5059; 0.3342 0.9990 0.0073; 0.5016 0.2525 0.0014; 0.3362 0.9993 0.4824; 0.3308 0.1642 0.7337; 0.5022 0.4173 0.7401; 0.3388 0.6756 0.2394; 0.3306 0.4955 0.4843; 0.3370 0.6662 0.7478; 0.6692 0.9983 0.9977; 0.8277 0.4051 0.2541; 0.8311 0.7587 0.9848; 0.6661 0.6714 0.2424", "Ca": "0.9949 0.6678 0.2536", "Ti": "0.8283 0.4105 0.7418", "N": "0.9960 0.0025 0.1954; 0.1664 0.2267 0.1926; 0.9940 0.1675 0.4434; 0.1435 0.4121 0.4483; 0.0000 0.0069 0.6919; 0.1472 0.2540 0.6927; 0.9991 0.1736 0.9448; 0.1851 0.4051 0.9511; 0.9902 0.4831 0.1792; 0.1760 0.7744 0.1954; 0.9857 0.6576 0.4894; 0.1479 0.9283 0.4423; 0.0004 0.4951 0.7179; 0.1571 0.7604 0.7175; 0.9983 0.6645 0.9367; 0.1546 0.9364 0.9401; 0.3392 0.0055 0.2284; 0.5020 0.2462 0.2143; 0.3310 0.1870 0.4580; 0.5214 0.4127 0.4523; 0.3343 0.9844 0.6945; 0.5172 0.2422 0.6905; 0.3271 0.1690 0.9421; 0.4983 0.4252 0.9457; 0.3460 0.4894 0.2063; 0.5036 0.7707 0.1860; 0.3469 0.6770 0.4570; 0.5211 0.9100 0.4478; 0.3179 0.4911 0.6915; 0.5167 0.7529 0.6937; 0.3432 0.6572 0.9620; 0.4996 0.9028 0.9342; 0.6668 0.0047 0.2081; 0.8308 0.2313 0.1907; 0.6712 0.1629 0.4497; 0.8328 0.4116 0.4713; 0.6692 0.9989 0.6970; 0.8332 0.2409 0.6949; 0.6752 0.1695 0.9369; 0.8099 0.4036 0.9331; 0.6567 0.4911 0.1882; 0.8202 0.7749 0.1872; 0.6734 0.6663 0.4547; 0.8358 0.9165 0.4522; 0.6800 0.5128 0.6942; 0.8304 0.7578 0.7099; 0.6556 0.6581 0.9455; 0.8487 0.9338 0.9337"}}, "run_times": ["one phase's search with PET-MAD, and its r²SCAN+rVV10 relaxations in our DFT code, 6 runs (96 atoms): 138 to 294 s each on 8 vCPUs (AMD EPYC 9755, Intel Xeon).", "one route's r²SCAN+rVV10 relaxations and elastic bands in our DFT code, with starts and steps from PET-MAD (96 atoms): 612 s on 8 vCPUs (AMD EPYC 9755).", "r²SCAN+rVV10 single points in our DFT code, with a search for lower electronic states and Bader charges (96 atoms): 816 s on 8 vCPUs (AMD EPYC 9755).", "the phases, bands and saddle relaxed again in r²SCAN, in our DFT code, with steps from PET-MAD (96 atoms): 673 s on 8 vCPUs (AMD EPYC 9755).", "r²SCAN single points in our DFT code, with a search for lower electronic states (96 atoms): 363 s on 8 vCPUs (AMD EPYC 9755).", "the phases, bands and saddle relaxed again in PBEsol, in our DFT code, with steps from PET-MAD (96 atoms): 477 s on 8 vCPUs (AMD EPYC 9755).", "PBEsol single points in our DFT code, with a search for lower electronic states (96 atoms): 95 s on 8 vCPUs (AMD EPYC 9755).", "the phases, bands and saddle relaxed again in LDA, in our DFT code, with steps from PET-MAD (96 atoms): 690 s on 8 vCPUs (AMD EPYC 9755).", "LDA single points in our DFT code, with a search for lower electronic states (96 atoms): 55 s on 8 vCPUs (AMD EPYC 9755).", "HSE06 single points in our DFT code, with a search for lower electronic states (96 atoms): 54 s on one H100."]}